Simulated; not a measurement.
{"formula": "OsPS", "space_group": "P2_1/c", "property": "dielectric response", "method": {"name": "r²SCAN perturbation theory, at 0 K", "program": "dft"}, "notes": ["In our tests on crystals that have gaps under 1.5 eV and no Pb or Bi, the electronic permittivity was up to 40% off.", "The indices and the reflectance, at normal incidence, hold well below the gap and above the vibrations, and the polarisability is by Clausius and Mossotti's relation. A single permittivity is a mean over directions, and the single index and the reflectance follow from the mean electronic permittivity. The principal indices are listed lowest first, and the birefringence is their spread.", "Tensors have x along a and y in the plane of a and b, and a Born tensor is that of the atom at its site's listed position, with a row for each direction of the field.", "The listed frequencies are harmonic, at Γ and transverse, with each degenerate set given once. Stability away from Γ wasn't calculated.", "The values leave out spin–orbit coupling."], "caution": "Some of these results are doubtful; see the notes after them.", "values": {"static_permittivity": 20.9, "electronic_permittivity": 15.1, "ionic_permittivity": 5.81, "refractive_index": 3.89, "principal_refractive_indices": [3.811, 3.897, 3.961], "birefringence": 0.151, "reflectance_below_the_gap": 0.349, "electronic_polarisability_Å3_per_formula_unit": 8.97, "static_permittivity_tensor": [[20.2, 0, 0.3], [0, 21.6, 0], [0.3, 0, 20.9]], "electronic_permittivity_tensor": [[14.6, 0, 0.2], [0, 15.7, 0], [0.2, 0, 15.1]], "born_charges_e": [{"site": "Os", "mean": -5.15, "tensor": [[-5.27, -0.23, -0.06], [0.53, -5.12, -0.4], [0.07, 0.21, -5.07]]}, {"site": "P", "mean": 3.13, "tensor": [[3.14, 0.17, 0.31], [0.26, 3.08, -0.25], [-0.17, -0.12, 3.19]]}, {"site": "S", "mean": 2.02, "tensor": [[2.13, 0.05, -0.25], [0.32, 2.04, -0.25], [0.1, -0.23, 1.88]]}], "infrared_active_frequencies_cm-1": [148, 170, 186, 300, 318, 319, 323, 359, 366, 403, 406, 409, 413, 466, 470], "permittivity_that_each_adds": [0.0, 0.0, 0.0, 1.22, 1.67, 0.26, 1.58, 0.3, 0.13, 0.03, 0.06, 0.36, 0.12, 0.03, 0.05], "other_optical_frequencies_cm-1": [149, 154, 161, 165, 217, 219, 290, 290, 335, 342, 362, 370, 380, 393, 396, 440, 441, 513], "highest_polar_longitudinal_frequency_cm-1": 474}, "structure": {"cell": {"a": 5.775, "b": 5.779, "c": 5.84, "beta": 110.77}, "sites": [["Os", "4e", 0.2267, 0.0027, 0.2078], ["P", "4e", 0.3496, 0.1229, 0.626], ["S", "4e", 0.1632, 0.6225, 0.309]], "relaxed_in": "r²SCAN", "starting_structure": "a calculated one from the Materials Project"}, "ground_state": {"method": "r²SCAN", "program": "dft", "energy_above_hull_meV_per_atom": 74, "magnetic_order": "none"}, "notes_on_the_results": {"notes": ["The k-mesh may be coarse for the vibrations. It wasn't refined further, since a small error in their forces would change the static permittivity by under 4%.", "The least direct gap is only 1.43 eV in r²SCAN, whose gaps are usually too narrow, so the electronic permittivity and the figures that grow with it may be too large. In our tests r²SCAN's ε∞ was 7% above measurement in GaAs, but 29% in Cu₂O, whose band edge has d states.", "Of the 5.81 that the ions add to the mean permittivity, 1.67 comes from the vibration at 318 cm⁻¹ (kinetic energy 54% S, 23% Os and 23% P), 1.58 from that at 323 cm⁻¹ (69% P, 17% Os and 13% S) and 1.22 from that at 300 cm⁻¹ (58% P, 29% S and 13% Os). The polar vibrations' mean frequency, weighted by what each adds and taken over inverse squares, is 326 cm⁻¹.", "The lowest optical vibration's kinetic energy is 96% Os, and the highest one's 67% S and 33% P.", "The structure's symmetry forbids piezoelectricity.", "The remaining notes are on the crystal's structure and ground state.", "The crystal lies 74 meV per atom above another structure of this formula, one from our own calculations in space group P2_1/c too but with its atoms arranged differently.", "At its size, the gap in r²SCAN is typically 20 to 40% too narrow, by our tests, and can be under half the real one."], "on_the_method": {"known_error": "In our tests against measurements, in r²SCAN, electronic permittivities over 5, in transition metals' compounds, were typically 16% too high (12 crystals), and static ones from 20 to 40 were 16% off (20, mostly measured at room temperature)."}}, "run_times": {"this_property": ["r²SCAN DFPT Γ-point phonons, permittivity and Born charges with their ground state (12 atoms, 150 k-points, further k-points of its own for the field's response): 39 s on 16 vCPUs (AMD EPYC)."]}}